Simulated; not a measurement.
{"formula": "Sr6Co(CN2)2N3", "space_group": "P2_12_12", "property": "lattice thermal conductivity", "of": {"temperature_K": 300}, "method": {"name": "the phonons' Boltzmann equation with three-phonon, four-phonon and isotope scattering but none by spins, and wave-like tunnelling between branches, on forces from r²SCAN", "program": "The DFT code, and phono3py 4.13, with our own scripts for the force constants, the four-phonon rates and the isotopes' scattering", "known_error": "In our test of r²SCAN near 300 K on 44 crystals that are bonded in three dimensions, it lay typically 13% above single crystals' measured values and 50% above polycrystals', and one in ten was off by a factor of 2. None of those was a metal or a magnet, or held hydrogen. Our first tests had four-phonon rates from the quartic constants alone. With this record's method, on r²SCAN's or r²SCAN+rVV10's forces from the DFT code, 68 crystals' conductivities near 300 K lay a median of 12% above their measured values, and missed them by a factor of 1.3 on average. Most of those have no molecular ion."}, "notes": ["The crystal is taken as perfectly ordered, and any mixing of its elements on one kind of site, as in a solid solution, would usually lower the conductivity, and greatly if their masses differ widely.", "The conductivity is a mean over directions, for the perfect lattice as it is at 0 K, whether or not that survives to this temperature.", "The force constants were fitted to the forces in 36 randomly displaced supercells, with Born charges found by perturbation theory with PBEsol+U, on the crystal as relaxed in that, with a U of 3.32 eV on Co.", "The forces are those of the antiferromagnetic state that was calculated, at 0 K. Heat that the spins carry is left out, and so is their scattering of phonons. That scattering would lower the lattice's part, above all where the spins are disordered. In our test at 300 K, MnF₂, MnO and MnTe, and NiO and Fe₂O₃ with a U, came out at 0.7 to 1.4 times their measured conductivities, but Cr₂O₃ at 3.4 times.", "The strongest bonds set the cubic forces' share, which says little of a loosely held atom.", "The carriers' medians are weighted by the heat that each mode carries, and that of the free path needn't be the product of the other two. These medians follow whichever modes still carry the heat, so more scattering can raise them.", "The carriers' speed along a direction is only its part that way, and the figures that name no direction are of the mean.", "Branches are counted from the lowest at each wavevector.", "The phonons' mesh has 165 wavevectors, and a listed mode's share of the heat is that of all its equivalent wavevectors together. The modes nearest Γ also stand for the longer waves that the mesh misses, so their shares, and those of the lowest frequencies, depend on the mesh.", "Tunnelling between branches is in the conductivity, and is left out of the shares of the heat and of the medians.", "The grains' walls are taken to scatter every phonon. The values by axis within one grain have the bulk crystal's tunnelling.", "An element's sites are numbered in the order in which the structure lists them.", "The heat capacity and the diffusivity too are the vibrations' alone.", "Wavevectors q are in the reciprocal axes of the conventional cell.", "The remaining notes are on the crystal's structure and ground state.", "r²SCAN can choose the wrong magnetic order, or give one to a crystal that really has none."], "caution": "The crystal's structure or ground state is in some doubt; see the notes after the results.", "values": {"conductivity_W_per_m_K": 1.6, "conductivity_by_axis_W_per_m_K": {"a": 1.5, "b": 1.0, "c": 2.3}, "isotopically_pure_conductivity_W_per_m_K": 1.6, "conductivity_in_100_nm_grains_W_per_m_K": 1.4, "conductivity_by_axis_within_one_100_nm_grain_W_per_m_K": {"a": 1.3, "b": 0.85, "c": 2.1}, "frequency_below_which_heat_is_carried_in_100_nm_grains_cm-1": {"50%": 63, "90%": 172}, "percent_of_heat_by_the_lowest_three_branches_in_100_nm_grains": 42, "lattice_thermal_diffusivity_mm2_per_s": 0.85, "isochoric_heat_capacity_MJ_per_m3_K": 1.89, "heat_carriers": {"median_free_path_nm": null, "median_speed_km_per_s": 2.3, "median_lifetime_ps": null, "percent_of_heat_capacity_that_carries_half_the_heat": null}, "heat_carriers_along_the_best_direction": {"median_speed_km_per_s": 1.6, "median_lifetime_ps": null, "percent_of_heat_capacity_that_carries_half_the_heat": null}, "heat_carriers_along_the_worst_direction": {"median_speed_km_per_s": 1.8, "median_lifetime_ps": null, "percent_of_heat_capacity_that_carries_half_the_heat": null}, "frequency_below_which_heat_is_carried_cm-1": {"50%": 54, "90%": 154}, "percent_of_heat_by_frequency_cm-1": {"0 to 50": 48, "50 to 100": 29, "100 to 150": 12, "150 to 200": 3, "200 to 250": 1, "250 to 300": 1, "300 to 350": 3, "over 350": 2}, "percent_of_heat_by_branch": {"1": 11, "2": 25, "3": 12, "4": 8, "5": 6, "6": 3, "7 to 96": 35}, "modes_that_carry_the_most_heat": [{"branch": 3, "at": "q = (0, 0, 1/11)", "equivalent_wavevectors": 2, "frequency_cm-1": 38, "speed_km_per_s": 4.7, "lifetime_ps": null, "percent_of_heat": null}, {"branch": 2, "at": "q = (0, 1/3, 1/11)", "equivalent_wavevectors": 4, "frequency_cm-1": 30, "speed_km_per_s": 2.6, "lifetime_ps": null, "percent_of_heat": null}, {"branch": 3, "at": "q = (1/5, 0, 0)", "equivalent_wavevectors": 2, "frequency_cm-1": 35, "speed_km_per_s": 4.8, "lifetime_ps": null, "percent_of_heat": null}, {"branch": 2, "at": "q = (1/5, 1/3, 1/11)", "equivalent_wavevectors": 8, "frequency_cm-1": 36, "speed_km_per_s": 2.6, "lifetime_ps": null, "percent_of_heat": null}, {"branch": 2, "at": "q = (1/5, 0, 0)", "equivalent_wavevectors": 2, "frequency_cm-1": 19, "speed_km_per_s": 2.7, "lifetime_ps": null, "percent_of_heat": null}, {"branch": 5, "at": "q = (1/5, 1/3, 0)", "equivalent_wavevectors": 4, "frequency_cm-1": 50, "speed_km_per_s": 4.2, "lifetime_ps": null, "percent_of_heat": null}, {"branch": 2, "at": "q = (1/5, 1/3, 0)", "equivalent_wavevectors": 4, "frequency_cm-1": 27, "speed_km_per_s": 2.6, "lifetime_ps": null, "percent_of_heat": null}, {"branch": 2, "at": "q = (1/5, 0, 1/11)", "equivalent_wavevectors": 4, "frequency_cm-1": 30, "speed_km_per_s": 2.8, "lifetime_ps": null, "percent_of_heat": null}], "heat_capacity_weighted_anharmonic_linewidth_percent_of_frequency": 3.0, "cubic_forces_at_classical_thermal_displacements_percent_of_harmonic": 18, "four_phonon_percent_of_heat_carrying_phonons_scattering": 8, "tunnelling_percent_of_conductivity": 20}, "structure": {"cell": {"a": 9.853, "b": 14.619, "c": 3.856}, "sites": [["Sr", "4c", 0.0723, 0.3897, 0.4384], ["Sr", "4c", 0.0936, 0.8377, 0.9936], ["Sr", "4c", 0.2453, 0.559, 0.9385], ["Co", "2a", 0, 0, 0.5223], ["C", "4c", 0.2294, 0.2213, 0.6864], ["N", "2b", 0, 0.5, 0.9333], ["N", "4c", 0.136, 0.2498, 0.8688], ["N", "4c", 0.1659, 0.947, 0.5259], ["N", "4c", 0.1687, 0.694, 0.4675]], "relaxed_in": "r²SCAN", "starting_structure": "a calculated one from the Materials Project"}, "ground_state": {"method": "r²SCAN", "program": "dft", "energy_above_hull_meV_per_atom": 0, "magnetic_order": "antiferromagnetic"}, "notes_on_the_results": {"notes": ["The isotopes' scattering is by Tamura's formula, with each atom's density of modes from our own sum over 10,416 wavevectors, in place of phono3py's widths.", "The four-phonon rates are our own sum of the golden rule. Beside the quartic constants, their amplitude has the cubic ones in second order, which cancel much of the quartic term where stiff bonds swing.", "Resonances, which the three-phonon rates already count, are subtracted from the four-phonon ones, and a rate that then falls below zero is set to zero.", "The conductivity along b may not be converged, since the mesh of phonons has no more wavevectors along b than the coarser one that checks it.", "In a piezoelectric crystal single modes' lifetimes are sensitive to the dynamical quadrupoles, which are left out. So the listed modes have no lifetimes or shares of the heat, and only the speed is given for the carriers.", "The conductivity would be 9% higher without four-phonon scattering, and 3% lower in the relaxation-time approximation.", "Our own correction for the longest sound waves, which phono3py's mesh samples poorly, gives 11% of the conductivity.", "Tunnelling isn't calculated again for the mean values without four-phonon scattering, with one isotope of each element and in grains, but is held at 0.32 W/(m K).", "By the fitted force constants, the lowest optical mode at Γ is 34 cm⁻¹, moving the atoms mostly along c, with 82% of its kinetic energy on Sr (29% on Sr1 and 27% on Sr2); and the lowest mode of the waves that double the cell, at q = (0, 1/2, 0), is 23 cm⁻¹, moving the atoms mostly along c, with 77% of its kinetic energy on Sr (26% on Sr1 and 26% on Sr2) and 12% on N. Under 40 cm⁻¹ the fit can be off by tens of cm⁻¹, and can hide a weak instability.", "A separate calculation of its harmonic spectrum, by frozen waves, found no imaginary mode at its own wavevectors.", "The remaining notes are on the crystal's structure and ground state.", "Without a U, the gap in r²SCAN of a compound with moments on an open d shell can be several times too narrow."]}, "run_times": {"this_property": ["Drawing of randomly displaced supercells: 4 s on 4 vCPUs (AMD EPYC).", "r²SCAN single point, 38 runs (spin-polarised): from 1.9 min (192 atoms, 2 k-points) to 15 min (320 atoms, 2 k-points) on 16 vCPUs (AMD EPYC), summing to 4.1 h.", "r²SCAN single point, 2 runs (320 atoms, 2×2×2 k-mesh, spin-polarised): 14 to 29 min each on 32 vCPUs (Intel Xeon).", "PBEsol+U single point, 3 runs (64 atoms, spin-polarised): from 26 s (12 k-points) to 87 s (36 k-points) on 16 vCPUs (AMD EPYC), summing to 2.5 min.", "PBEsol+U search for the lowest filling of the orbitals (64 atoms, 4 k-points, spin-polarised, light settings): 84 s on 16 vCPUs (AMD EPYC).", "PBEsol+U relaxation (64 atoms, 12 k-points, spin-polarised, 7 steps): 68 s on 16 vCPUs (AMD EPYC).", "PBEsol+U single point with band energies, 2 runs (64 atoms, 36 k-points, spin-polarised): 87 s (bands at 4 k-points) and 2.2 min (bands at 28 k-points) on 16 vCPUs (AMD EPYC).", "PBEsol+U DFPT permittivity and Born charges with their ground state (64 atoms, 24 k-points, 96-point k-mesh for the field's response in a reduced basis, spin-polarised): 55 min on 32 vCPUs (Intel Xeon).", "phono3py and our own script, phonon Boltzmann transport with three-phonon scattering and randomly sampled four-phonon processes, after a fit of force constants to given forces (32 atoms, 165 three-phonon q-points): 33 min on 16 vCPUs (AMD EPYC).", "Together these used 129 vCPU-hours."]}}